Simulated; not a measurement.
{"title": "HF breaking the Si–C back bond of (*CH₂)₂(*O)SiF, with a second HF as the proton's relay, on α-cristobalite SiO₂(101) with 4.9 single silanols per nm²", "sort": "cleavage of a back bond", "process": "chemical etching, by neutral molecules or atoms in a vacuum, with no ions, light or solvent", "equation": "(*CH₂)₂(*O)SiF + HF(g) + HF(g) → (*CH₂)(*O)SiF₂ + *CH₃ + HF(g)", "notation": "A star marks an atom that is bound to the rest of the solid, a dot a dangling bond, and (g) one molecule or atom in the gas.", "surface": "α-cristobalite SiO₂(101) with 4.9 single silanols per nm². CH₂ took the place of two of the O atoms that bind the reacting atom to the solid. On the reacting Si atom, F took the place of OH.", "molecules": ["HF, hydrogen fluoride"], "series": [{"series": "A molecule breaks one of a surface atom's bonds (the etchant: HF; the surface: α-cristobalite SiO₂(101) with 4.9 single silanols per nm²; the site: 1; the bond: to *CH₂ (a back bond); the atom's end groups: F; the atom's bonds to the solid: 3; the atom's replaced neighbours: 2 CH₂)", "what_changes": "the proton's relay", "here": "HF"}, {"series": "A molecule breaks one of a surface atom's bonds (the etchant: HF; the proton's relay: HF; the surface: α-cristobalite SiO₂(101) with 4.9 single silanols per nm²; the site: 1; the atom's end groups: F; the atom's bonds to the solid: 3; the atom's replaced neighbours: 2 CH₂; the kind of bond: one to the solid)", "what_changes": "the bond", "here": "to *CH₂ (a back bond)"}, {"series": "A molecule breaks one of a surface atom's bonds (the etchant: HF; the proton's relay: HF; the surface: α-cristobalite SiO₂(101) with 4.9 single silanols per nm²; the site: 1; the atom's end groups: F; the atom's bonds to the solid: 3; the kind of bond: one to the solid)", "what_changes": "the atom's replaced neighbours, and where an atom has unlike bonds the one that breaks", "here": "2 CH₂, bond to *CH₂ (a back bond)"}], "method": {"slab": "The slab was cut from the bulk crystal, with two sheets of tetrahedra. Its lowest layers are held at the bulk's places, and their cut bonds are capped with H. Its top was annealed with the learned potential PET-MAD-S 1.6, and r²SCAN+rVV10 then chose among several forms. For this record DFT relaxed all but the 40 held atoms of the slab's 115 (Si₃₂C₂H₁₉O₆₁F), in a periodic cell of 12.86 by 12.86 Å at 99° (1.63 nm²) that is 25 Å high.", "dft": "Plane-wave PAW DFT, with a cutoff of 570 eV (around which the plane waves fade out), the Γ point alone, Gaussian smearing of 0.01 eV and a dipole correction. Each gas is one molecule in a box, at the same cutoff. Structures were converged on r²SCAN+rVV10's own forces, to 0.03 eV/Å unless a doubt says otherwise, by our optimiser, in which a learned potential only chooses the next point. Each energy is then a single point with a search for lower electronic states, magnetic ones included. The values in HSE06-D3(BJ), rev-vdW-DF2, RPBE and ωB97M-V are such single points on r²SCAN+rVV10's structures, and not those methods' own minima or saddles. RPBE has no dispersion term, so can put a state that dispersion binds, as it does a large adsorbed molecule, far too high.", "search": "Paths were searched with the potential PET-MAD (PET-MAD-S 1.6, learned from r²SCAN without spin), with D3(BJ) added. From 2 choices of reacting atoms it relaxed 195 poses with the bonds half made, tried to climb from 25 of them to saddles, and drove the bonds from 16 other starts, and found 39 paths, repeats included. 5 of the lowest paths were then tried in DFT. The record gives one that runs downhill from the gas if there is one, and otherwise the lowest, preferring those without side reactions. Each saddle has a negative curvature in DFT, and was followed down on both sides. A lower path, or another reaction altogether, may exist. Any barrier between the gas and the path's start wasn't searched for in DFT. Beside those counts, a second search from 34 new starts, with another learned potential, offered DFT two further paths. The lowest product was also sought by a second search, from new starts. Adsorbed forms were then sought again, by 236 relaxations on PET-MAD, this time also keeping those in which a proton passes to a base. DFT relaxed none of the new forms. DFT also relaxed an adsorbed form that an earlier search had met on this surface, for this step or another. That gave the adsorbed complex.", "clusters": "A value “on a cluster” is the slab's in ωB97M-V, plus the named method's less ωB97M-V's on C2H11F3OSi2, which is cut from each structure around the reacting atoms, with H on its 5 cut bonds. A gas is its own cluster. Those runs are the DFT code's, all-electron and scalar-relativistic, with the functionals in x2c-TZVPPall with added diffuse functions, and with no counterpoise correction. CCSD(T) is on restricted Hartree–Fock orbitals, with a frozen core and frozen natural orbitals, in x2c-TZVPPall, and MP2 adds the step to x2c-QZVPPall with diffuse functions, without extrapolating. Whatever the cluster leaves out, such as most of a molecule's binding by dispersion, stays the hybrid's. As a test of the cut, the change from r²SCAN+rVV10 to ωB97M-V in the barrier differs by 0.15 eV between cluster and slab, or 6% of that value.", "zero_point_terms": "They are harmonic, from the vibrations of 14 atoms at and around the reacting bonds, with all the others held.", "warnings": "The optimiser's points go through the program's interface for dynamics, which can warn of a trajectory's energy whenever the search jumps to an unrelated structure. A real change of electronic state at a given structure shows against its single point, and is then listed as a doubt."}, "known_errors": ["Where 17 saddles from the same search were set against experiments, mostly for small molecules on silicon and metals, r²SCAN+rVV10's energy from the gas was off by 0.38 eV on average (70% of their mean size), and too low in 16. Against seven measured activation energies of eliminations from silanes, halodisilanes and germanes in the gas, r²SCAN+rVV10 with zero-point terms was off by 0.18 eV on average (8%), and missed our mark on the changes between like reactions (0.28 eV off, or about 100% of their mean size). On those molecules ωB97M-V (7%) and CCSD(T) (5%) met our marks. The highest step of one atom's removal didn't predict the measured activation energies of eight whole etches of Si and SiO₂, and missed our mark. Three of those, all by halogens or their atoms, had a stage for which no path to a stable product was found, and the other five were off by 0.8 eV on average (about 80%).", "In a random 44 steps with a whole barrier, a harder search from another seed moved that by a mean 0.04 eV (3%), and lowered no highest saddle by over 0.05 eV, but in two it found only a barrier 0.3 or 0.5 eV (5 or 48%) higher. Of eight with a partial or stray path, it lowered one by 1.05 eV (75% of those barriers' mean). Of 11 with no barrier, it gave a saddle in one. ", "Energies are electronic ones, extrapolated to no smearing, with no zero-point, thermal or entropy terms and no spin–orbit coupling. They hold for this slab and coverage, and the slab's size wasn't varied for this case.", "A lower adsorbed form may still lie nearby. "], "doubts": ["Some of these results are doubtful; see the notes after them."], "reacting_bonds": {"mechanism_searched": "The reacting Si atom gains F, and the C atom from which it parts gains H. The proton goes by way of a second HF, which takes it and gives up one of its own.", "site_and_mechanism": "by a relay", "bonds_to_form": ["Si81–F116", "F118–H117", "C85–H119"], "bonds_to_break": ["F116–H117", "F118–H119", "Si81–C85"]}, "outcome": "One saddle was found on the path.", "values": [{"quantity": "barrier", "definition": "The energy of the saddle less that of the adsorbed complex. The path itself starts 0.46 eV above the latter, and no barrier between those two was calculated.", "eV": {"r²SCAN+rVV10": 2.69, "CCSD(T) on a cluster": 3.06, "HSE06-D3(BJ)": 2.88, "rev-vdW-DF2": 2.68, "RPBE": 2.74, "ωB97M-V": 2.87}, "agreement": "The slab's 4 methods with dispersion span 0.20 eV, or 7% of r²SCAN+rVV10's value.", "zero_point_term_to_add_eV": {"r²SCAN+rVV10": -0.13}}, {"quantity": "saddle's energy from the gas", "definition": "The energy of the saddle less that of the reactants apart. It's negative where the saddle lies below the gas's level.", "eV": {"r²SCAN+rVV10": 1.24, "CCSD(T) on a cluster": 1.82, "HSE06-D3(BJ)": 1.54, "rev-vdW-DF2": 1.33, "RPBE": 1.97, "ωB97M-V": 1.61}, "agreement": "The slab's 4 methods with dispersion agree on the sign, and span 0.37 eV, or 30% of r²SCAN+rVV10's value. RPBE, without dispersion, has the same sign as r²SCAN+rVV10.", "zero_point_term_to_add_eV": {"r²SCAN+rVV10": 0.04}}, {"quantity": "reverse barrier", "definition": "The energy of the saddle less that of the path's end.", "eV": {"r²SCAN+rVV10": 2.74, "CCSD(T) on a cluster": 3.18, "HSE06-D3(BJ)": 2.74, "rev-vdW-DF2": 2.49, "RPBE": 2.38, "ωB97M-V": 2.95}, "agreement": "The slab's 4 methods with dispersion span 0.46 eV, or 17% of r²SCAN+rVV10's value.", "zero_point_term_to_add_eV": {"r²SCAN+rVV10": -0.16}}, {"quantity": "adsorption energy", "definition": "The energy of the adsorbed complex less that of the reactants apart. It's negative where the gas binds, before it reacts. Only places near the reacting sites were searched.", "eV": {"r²SCAN+rVV10": -1.45, "CCSD(T) on a cluster": -1.24, "HSE06-D3(BJ)": -1.34, "rev-vdW-DF2": -1.35, "RPBE": -0.77, "ωB97M-V": -1.27}, "agreement": "The slab's 4 methods with dispersion agree on the sign, and span 0.18 eV, or 12% of r²SCAN+rVV10's value. RPBE, without dispersion, has the same sign as r²SCAN+rVV10.", "zero_point_term_to_add_eV": {"r²SCAN+rVV10": 0.17}}, {"quantity": "reaction energy", "definition": "The energy of the products apart less that of the reactants apart. It's negative where the step releases energy. The surface after was relaxed from this path's end, and may not be in its lowest form.", "eV": {"r²SCAN+rVV10": -1.07, "CCSD(T) on a cluster": -1.0, "HSE06-D3(BJ)": -0.83, "rev-vdW-DF2": -0.81, "RPBE": -0.26, "ωB97M-V": -0.97}, "agreement": "The slab's 4 methods with dispersion agree on the sign, and span 0.26 eV, or 24% of r²SCAN+rVV10's value. RPBE, without dispersion, has the same sign as r²SCAN+rVV10.", "zero_point_term_to_add_eV": {"r²SCAN+rVV10": 0.12}}, {"quantity": "reaction energy before anything leaves", "definition": "The energy of the path's end less that of the reactants apart.", "eV": {"r²SCAN+rVV10": -1.5, "CCSD(T) on a cluster": -1.36, "HSE06-D3(BJ)": -1.2, "rev-vdW-DF2": -1.16, "RPBE": -0.41, "ωB97M-V": -1.35}, "agreement": "The slab's 4 methods with dispersion agree on the sign, and span 0.34 eV, or 23% of r²SCAN+rVV10's value. RPBE, without dispersion, has the same sign as r²SCAN+rVV10.", "zero_point_term_to_add_eV": {"r²SCAN+rVV10": 0.2}}, {"quantity": "desorption energy of what leaves", "definition": "The energy of the products apart less that of the path's end. It includes the surface's relaxation afterwards, and no barrier to it was searched for.", "eV": {"r²SCAN+rVV10": 0.42, "CCSD(T) on a cluster": 0.36, "HSE06-D3(BJ)": 0.37, "rev-vdW-DF2": 0.35, "RPBE": 0.15, "ωB97M-V": 0.37}, "agreement": "The slab's 4 methods with dispersion agree on the sign, and span 0.07 eV, or 17% of r²SCAN+rVV10's value. RPBE, without dispersion, has the same sign as r²SCAN+rVV10.", "zero_point_term_to_add_eV": {"r²SCAN+rVV10": -0.08}}], "rate_constants": {"about": "log₁₀ of rates in s⁻¹ over one saddle at one site, by harmonic transition-state theory. Each takes its method's energies, and r²SCAN+rVV10's quantum vibrations of the atoms that the zero-point terms cover, with those under 50 cm⁻¹ raised to that. The spread is that of the methods with dispersion. It isn't the whole error, since tunnelling, other paths, anharmonic motion and the other atoms' entropy are left out. None is given where a barrier is too low for the theory, or from a molecule that the method binds by under 3kT. They haven't been checked against measurements, and aren't rates of growth or etching.", "tables": [{"of": "From the adsorbed complex over the saddle. The molecule can desorb instead, so this doesn't rank gases by how readily they react.", "rates": [{"celsius": 25, "log10_per_second": {"r²SCAN+rVV10": -30.8, "CCSD(T) on a cluster": -37.0, "HSE06-D3(BJ)": -34.0, "rev-vdW-DF2": -30.6, "RPBE": -31.7, "ωB97M-V": -33.9}, "spread_in_decades": 6.4}, {"celsius": 250, "log10_per_second": {"r²SCAN+rVV10": -12.2, "CCSD(T) on a cluster": -15.8, "HSE06-D3(BJ)": -14.1, "rev-vdW-DF2": -12.1, "RPBE": -12.7, "ωB97M-V": -14.0}, "spread_in_decades": 3.7}, {"celsius": 600, "log10_per_second": {"r²SCAN+rVV10": -2.4, "CCSD(T) on a cluster": -4.5, "HSE06-D3(BJ)": -3.4, "rev-vdW-DF2": -2.3, "RPBE": -2.7, "ωB97M-V": -3.4}, "spread_in_decades": 2.2}]}, {"of": "Backwards from the path's end over the saddle. The molecule can desorb instead, so this doesn't rank gases by how readily they react.", "rates": [{"celsius": 25, "log10_per_second": {"r²SCAN+rVV10": -31.2, "CCSD(T) on a cluster": -38.7, "HSE06-D3(BJ)": -31.3, "rev-vdW-DF2": -27.1, "RPBE": null, "ωB97M-V": -34.8}, "spread_in_decades": 11.6}, {"celsius": 250, "log10_per_second": {"r²SCAN+rVV10": -12.6, "CCSD(T) on a cluster": -16.9, "HSE06-D3(BJ)": -12.7, "rev-vdW-DF2": -10.3, "RPBE": null, "ωB97M-V": -14.7}, "spread_in_decades": 6.6}, {"celsius": 600, "log10_per_second": {"r²SCAN+rVV10": -2.7, "CCSD(T) on a cluster": -5.3, "HSE06-D3(BJ)": -2.8, "rev-vdW-DF2": -1.3, "RPBE": null, "ωB97M-V": -4.0}, "spread_in_decades": 4.0}]}]}, "notes": ["A separate search over sites and conformers found no product of this equation alone that lies more than 0.05 eV below this path's."], "states": {"about": "All of these are r²SCAN+rVV10's, unless a key names another method. An atom's number is its place in the cell, and a bonded neighbour is any atom within about 1.3 times the sum of the covalent radii, which at a saddle can be a mere contact. Energies count from the surface before the step, with any arriving gas far away. An imaginary wavenumber is from DFT's curvature along a direction that the optimiser's model gave, so its size is a lower limit. Stiff vibrations are the harmonic ones above 1300 cm⁻¹, of the atoms around the reacting bonds alone. A slab's gap and edges are those of the whole thin slab at its k-points, surface states and underside included, so they aren't the material's own. Where a molecule has no bound empty level, its LUMO is a state of its box. The dipole is the whole cell's, and is positive where its positive end is on top.", "in_order": [{"state": "the surface before the step", "is": "a minimum", "lengths_Å": {"Si81–C85": 1.84}, "stiff_vibrations_per_cm": [1378, 1391, 3024, 3028, 3079, 3084], "bonded_neighbours_Å": {"Si81": "F115 1.60, O57 1.63, C78 1.83, C85 1.84", "C85": "H112 1.09, H111 1.10, Si81 1.84, Si61 1.85"}, "bader_charges_e": {"Si81": 3.18, "C85": -1.54}, "gap_eV": {"r²SCAN+rVV10": 6.31, "HSE06-D3(BJ)": 7.14}, "band_edges_from_the_vacuum_eV": {"r²SCAN+rVV10": {"highest_filled": -7.69, "lowest_empty": -1.39}, "HSE06-D3(BJ)": {"highest_filled": -8.39, "lowest_empty": -1.24}}, "dipole_e_Å": 0.1, "angles_deg": {"Si81–C85–Si61": 121}}, {"state": "the first arriving gas", "is": "a molecule of HF", "lengths_Å": {"F116–H117": 0.92}, "stiff_vibrations_per_cm": [4095], "bonded_neighbours_Å": {"F116": "H117 0.92", "H117": "F116 0.92"}, "bader_charges_e": {"F116": -0.72, "H117": 0.72}, "homo_lumo_gap_eV": {"r²SCAN+rVV10": 9.73, "HSE06-D3(BJ)": 10.74}}, {"state": "the second arriving gas", "is": "a molecule of HF", "lengths_Å": {"F118–H119": 0.92}, "stiff_vibrations_per_cm": [4095], "bonded_neighbours_Å": {"F118": "H119 0.92", "H119": "F118 0.92"}, "bader_charges_e": {"F118": -0.72, "H119": 0.72}, "homo_lumo_gap_eV": {"r²SCAN+rVV10": 9.73, "HSE06-D3(BJ)": 10.74}}, {"state": "the adsorbed complex", "is": "a minimum off the path, the lowest that was found with the gas whole, which may lie at another site", "energy_eV": -1.45, "lengths_Å": {"F118–H117": 3.42, "F116–H117": 0.98, "F118–H119": 0.96, "H117–O98": 1.48, "H119–O97": 1.58}, "stiff_vibrations_per_cm": [1384, 1392, 2898, 3026, 3028, 3077, 3086, 3236], "bonded_neighbours_Å": {"O97": "H101 0.97, Si73 1.65", "O98": "H102 0.98, Si74 1.64", "F116": "H117 0.98", "H117": "F116 0.98", "F118": "H119 0.96", "H119": "F118 0.96"}, "bader_charges_e": {"O97": -1.44, "O98": -1.47, "F116": -0.78, "H117": 0.74, "F118": -0.77, "H119": 0.75, "sum over the atoms from the gas": -0.06}, "gap_eV": {"r²SCAN+rVV10": 6.29, "HSE06-D3(BJ)": 7.19}, "dipole_e_Å": -0.24}, {"state": "the path's start", "is": "a minimum", "energy_eV": -0.99, "lengths_Å": {"Si81–F116": 4.34, "F118–H117": 1.58, "C85–H119": 4.03, "F116–H117": 0.95, "F118–H119": 0.95, "Si81–C85": 1.83}}, {"state": "the saddle", "is": "a saddle", "energy_eV": 1.24, "lengths_Å": {"Si81–F116": 1.91, "F118–H117": 1.06, "C85–H119": 1.26, "F116–H117": 1.25, "F118–H119": 1.34, "Si81–C85": 1.98}, "angles_deg": {"H117–F116–Si81": 101, "C85–Si81–F116": 84, "F116–H117–F118": 155, "H119–F118–H117": 83, "F118–H119–C85": 165, "Si81–C85–H119": 81}, "imaginary_wavenumber_per_cm": 703, "bonded_neighbours_Å": {"Si81": "F115 1.63, F116 1.91, O57 1.68, C78 1.84, C85 1.98", "C85": "H112 1.10, H111 1.11, H119 1.26, Si61 1.92, Si81 1.98", "F116": "H117 1.25, Si81 1.91", "H117": "F118 1.06, F116 1.25", "F118": "H117 1.06", "H119": "C85 1.26"}, "bader_charges_e": {"Si81": 3.19, "C85": -1.43, "F116": -0.82, "H117": 0.73, "F118": -0.72, "H119": 0.48}, "gap_eV": {"r²SCAN+rVV10": 6.56, "HSE06-D3(BJ)": 7.47}, "dipole_e_Å": -0.05}, {"state": "the path's end", "is": "a minimum", "energy_eV": -1.5, "lengths_Å": {"Si81–F116": 1.61, "F118–H117": 0.94, "C85–H119": 1.09, "F116–H117": 1.69, "F118–H119": 5.18, "Si81–C85": 3.52}, "bonded_neighbours_Å": {"Si81": "F115 1.58, F116 1.61, O57 1.60, C78 1.82", "C85": "H112 1.08, H119 1.09, H111 1.10, Si61 1.83", "F116": "Si81 1.61", "H117": "F118 0.94", "F118": "H117 0.94", "H119": "C85 1.09"}, "bader_charges_e": {"Si81": 3.27, "C85": -0.8, "F116": -0.87, "H117": 0.75, "F118": -0.76, "H119": 0.02}, "gap_eV": {"r²SCAN+rVV10": 6.49, "HSE06-D3(BJ)": 7.47}, "dipole_e_Å": 0.07}, {"state": "the surface after the step", "is": "a minimum", "lengths_Å": {"Si81–F116": 1.58, "C85–H119": 1.09, "Si81–C85": 3.52}, "stiff_vibrations_per_cm": [1381, 1455, 1470, 3028, 3040, 3095, 3128, 3202], "bonded_neighbours_Å": {"Si81": "F116 1.58, F115 1.59, O57 1.61, C78 1.83", "C85": "H112 1.08, H119 1.09, H111 1.10, Si61 1.83", "F116": "Si81 1.58", "H119": "C85 1.09"}, "bader_charges_e": {"Si81": 3.27, "C85": -0.81, "F116": -0.87, "H119": 0.02}, "gap_eV": {"r²SCAN+rVV10": 6.52, "HSE06-D3(BJ)": 7.47}, "band_edges_from_the_vacuum_eV": {"r²SCAN+rVV10": {"highest_filled": -7.89, "lowest_empty": -1.37}, "HSE06-D3(BJ)": {"highest_filled": -8.69, "lowest_empty": -1.23}}, "dipole_e_Å": 0.12}, {"state": "the leaving gas", "is": "a molecule of HF", "lengths_Å": {"F118–H117": 0.92}, "stiff_vibrations_per_cm": [4092], "bonded_neighbours_Å": {"H117": "F118 0.92", "F118": "H117 0.92"}, "bader_charges_e": {"H117": 0.72, "F118": -0.72}, "homo_lumo_gap_eV": {"r²SCAN+rVV10": 9.74, "HSE06-D3(BJ)": 10.74}}]}, "structures": {"about": "Positions in Å of the reacting groups and the atoms that hold them, with the vacuum along +z. The minima and saddles are r²SCAN+rVV10's. The slab is periodic in its plane, so two bonded atoms may be printed a cell apart.", "the path's start": "O57 5.26 11.05 11.64; Si61 7.52 14.03 11.85; C78 3.73 13.27 12.66; Si81 5.14 12.14 12.84; C85 6.68 13.07 13.19; H111 6.45 13.77 14.00; H112 7.43 12.38 13.58; F115 4.82 11.19 14.16; F116 2.57 13.76 15.93; H117 2.73 12.83 16.06; F118 3.22 11.33 16.11; H119 3.81 11.25 15.37", "the saddle": "O57 5.48 11.28 11.67; Si61 7.55 13.97 11.80; C78 4.00 13.42 12.55; Si81 5.21 12.15 13.08; C85 7.11 12.71 13.17; H111 7.56 13.42 13.90; H112 7.85 11.99 12.82; F115 4.70 10.83 13.91; F116 5.12 12.93 14.83; H117 5.97 12.26 15.44; F118 6.87 11.69 15.53; H119 7.04 12.06 14.25", "the path's end": "O57 5.11 10.69 11.77; Si61 7.65 14.33 11.75; C78 3.85 13.02 12.63; Si81 4.56 11.41 13.09; C85 7.01 13.92 13.42; H111 7.72 14.44 14.07; H112 7.12 12.86 13.64; F115 3.52 10.54 13.91; F116 5.72 11.44 14.21; H117 6.34 10.21 15.18; F118 6.74 9.55 15.72; H119 6.02 14.27 13.69"}, "notes_on_the_results": {"doubts": ["The path's start lies 0.46 eV above the adsorbed complex. No path up to it was converged, so a higher saddle may lie there."]}, "run_times": ["relaxations with the learned potential PET-MAD and D3(BJ) (115 atoms): 60 s on 8 vCPUs (AMD EPYC).", "r²SCAN+rVV10 relaxation, with the learned potential PET-MAD choosing the steps, 16 runs (115 to 119 atoms): 34 to 228 s each on 16 vCPUs (AMD EPYC, AMD EPYC 9755, Intel Xeon, Intel Xeon 6975P-C).", "r²SCAN+rVV10 single point, with a search for lower electronic states, 19 runs (115 to 119 atoms): 46 to 256 s each on 16 vCPUs (AMD EPYC, AMD EPYC 9755, Intel Xeon).", "search for the step's paths with the learned potential PET-MAD and D3(BJ) (119 atoms): 2,799 s on 16 vCPUs (AMD EPYC).", "starts for a second search with the learned potential PET-MAD and D3(BJ) (119 atoms): 273 s on 8 vCPUs (Intel Xeon).", "searches for saddles and their ends with a learned potential, and not DFT (119 atoms): 66 s on one shared H100.", "single points on a second search's paths with the learned potential PET-MAD and D3(BJ) (119 atoms): 239 s on 4 vCPUs (Intel Xeon).", "r²SCAN+rVV10 relaxation of a molecule in the DFT code, with the learned potential PET-MAD choosing the steps, 2 runs (2 atoms): 11 to 13 s each on 8 vCPUs (AMD EPYC).", "r²SCAN+rVV10 single point of a molecule in the DFT code, with a search for lower electronic states, 2 runs (2 atoms): 15 to 17 s each on 8 vCPUs (AMD EPYC).", "r²SCAN+rVV10 search for saddles and their ends in the DFT code, with the learned potential PET-MAD choosing the steps (119 atoms): 1,263 s on 16 vCPUs (AMD EPYC).", "search for the lowest product with the learned potential PET-MAD and D3(BJ), 2 runs (117 to 119 atoms): 320 to 573 s each on 16 vCPUs (AMD EPYC, Intel Xeon).", "first guesses at the step's saddles with the learned potential PET-MAD and D3(BJ) (117 atoms): 247 s on 16 vCPUs (Intel Xeon).", "relaxations with a learned potential, and not DFT (117 atoms): 67 s on one shared H100.", "checks of the proposed structures with the learned potential PET-MAD and D3(BJ) (117 atoms): 25 s on 8 vCPUs (Intel Xeon).", "rev-vdW-DF2 single point of a molecule in the DFT code, with a search for lower electronic states, 2 runs (2 atoms): 9 to 19 s each on 8 vCPUs (AMD EPYC, Intel Xeon).", "RPBE single point of a molecule in the DFT code, with a search for lower electronic states, 2 runs (2 atoms): 6 to 12 s each on 8 vCPUs (AMD EPYC, Intel Xeon).", "HSE06-D3(BJ) single point of a molecule in the DFT code, with a search for lower electronic states, 2 runs (2 atoms): 12 to 19 s each on 8 vCPUs (AMD EPYC, Intel Xeon).", "ωB97M-V single point of a molecule in the DFT code, with a search for lower electronic states, 2 runs (2 atoms): 30 to 58 s each on 8 vCPUs (AMD EPYC, Intel Xeon).", "rev-vdW-DF2 single point, with a search for lower electronic states (115 atoms): 144 s on 16 vCPUs (Intel Xeon).", "RPBE single point, with a search for lower electronic states (115 atoms): 50 s on 16 vCPUs (Intel Xeon).", "HSE06-D3(BJ) single point, with a search for lower electronic states (115 atoms): 303 s on 16 vCPUs (Intel Xeon).", "ωB97M-V single point, with a search for lower electronic states (115 atoms): 878 s on 16 vCPUs (Intel Xeon).", "rev-vdW-DF2 single points on 4 structures in the DFT code, with a search for lower electronic states (119 atoms): 361 s on 16 vCPUs (AMD EPYC 9755).", "RPBE single points on 4 structures in the DFT code, with a search for lower electronic states (119 atoms): 390 s on 16 vCPUs (AMD EPYC 9755).", "HSE06-D3(BJ) single points on 4 structures in the DFT code, with a search for lower electronic states (119 atoms): 58 s on one H100.", "ωB97M-V single points on 4 structures in the DFT code, with a search for lower electronic states (119 atoms): 111 s on one H100.", "r²SCAN+rVV10 force constants by finite differences in the DFT code, 5 runs (115 to 119 atoms): 818 to 2,114 s each on 16 vCPUs (AMD EPYC, AMD EPYC 9755, Intel Xeon).", "r²SCAN+rVV10 force constants by finite differences in the DFT code, 2 runs (2 atoms): 25 to 48 s each on 8 vCPUs (AMD EPYC, AMD EPYC 9755).", "search for adsorbed complexes with the learned potential PET-MAD and D3(BJ), 2 runs (119 atoms): 680 to 843 s each on 16 vCPUs (Intel Xeon).", "single points of a molecule or a capped cluster in HSE06-D3(BJ), ωB97M-V, r²SCAN+rVV10, in a triple-zeta basis, in the DFT code, 7 runs (2 to 19 atoms): 3 to 25 s each on 8 vCPUs (AMD EPYC, AMD EPYC 9755).", "CCSD(T) of a molecule or a capped cluster in a triple-zeta basis, with MP2 in a quadruple-zeta one, in the DFT code, 5 runs (15 to 19 atoms): 52 to 128 s each on 16 vCPUs (AMD EPYC, AMD EPYC 9755, Intel Xeon, Intel Xeon 6975P-C).", "CCSD(T) of a molecule or a capped cluster in a triple-zeta basis, with MP2 in a quadruple-zeta one, in the DFT code, 2 runs (2 atoms): 4 s each on 8 vCPUs (AMD EPYC)."]}